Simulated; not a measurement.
{"formula": "Bi2ZnZrO6", "space_group": "R3", "property": "point defect", "of": {"defect": "Al on Zr's site"}, "method": {"name": "r²SCAN supercell at one k-point, searched from several starting structures in PBEsol, corrected for its size, and set against HSE06's band edges", "program": "VASP 6.6.1, with our DFT code for the band edges and the permittivity, and pydefect 0.10.1 for the correction", "known_error": "Twenty-four acceptors' levels were 0.26 eV from measured ones on average, and mostly too deep; formation energies were 0.5 eV off for Schottky and Frenkel pairs, nearly all in halides, and a like calculation of neutral oxygen vacancies was 0.8 eV off."}, "notes": ["Charges from +1 to −1 were calculated, in a supercell of 60 atoms whose images lie 10.0 Å apart. There, at one mean-value k-point, away from Γ, VASP relaxed nine defect structures with PBEsol, and then, with r²SCAN, the best at each charge that the defect held. A relaxation stops, often at its first step in the second functional, once it is predicted to gain under 4 meV more in the first or 8 meV in the second, and that gain is counted. One that runs out of steps may have up to 50 meV left. The size correction (after Kumagai and Oba) uses a static permittivity of 26 to 39 by axis.", "This Al has no valence electron left to give once the defect's charge is −1, so at +1 the further holes are on the host's atoms. Only the nearest neighbours are listed, so longer bonds may be left out. In such a compound of Bi, HSE06's gap may be too wide as well as too narrow, and the levels' depths err with it. The edges' error also passes into the formation energies of charged states, and of those with a shallow or localised carrier.", "The remaining notes are on the crystal's structure and ground state.", "With spin–orbit coupling a gap in r²SCAN is usually too narrow, so it needn't be nearer the real one than the gap without."], "caution": "Some of these results are doubtful; see the notes after them.", "values": {"host_band_gap_eV": 4.26, "stable_charges": null, "transition_levels": [{"charges": "0/-1", "above_valence_band_eV": null, "below_conduction_band_eV": null}], "formation_energy_with_fermi_level_at_valence_band_top_eV": {"0": null, "-1": 2.06}, "formation_energy_with_fermi_level_in_mid_gap_eV": -0.07, "growth_for_these_energies": {"favours_the_defect": "most", "chemical_potentials_from_elements_at_0_K_eV": {"Al": -6.85, "Zr": -9.03}, "in_equilibrium_with": ["the phases into which the crystal would decompose, in its place", "O₂ gas at 1000 K and 1 bar", "solid ZnO from the Materials Project", "solid ZrO₂ from the Materials Project", "solid ZnAl₂O₄ from the Materials Project"]}}, "structure": {"cell": {"a": 5.761, "c": 14.417}, "sites": [["Bi", "3a", 0, 0, 0], ["Bi", "3a", 0, 0, 0.4999], ["Zn", "3a", 0, 0, 0.2215], ["Zr", "3a", 0, 0, 0.7154], ["O", "9b", 0.0991, 0.3549, 0.7763], ["O", "9b", 0.0974, 0.7345, 0.2766]], "relaxed_in": "r²SCAN", "starting_structure": "a calculated one from the Alexandria database"}, "ground_state": {"method": "r²SCAN", "program": "our DFT code", "energy_above_hull_meV_per_atom": 74, "magnetic_order": "none"}, "notes_on_the_results": {"notes": ["Aligned by the mean electrostatic potential, HSE06's valence-band top lies 0.63 eV below r²SCAN's, and its conduction-band bottom 0.19 eV above r²SCAN's, whose gap is 3.45 eV with the supercell's settings. These values leave out spin–orbit coupling, which narrows the ground state's gap by 0.44 eV. Unless it is said below, a deep level stays put while those edges move, so its depth changes by that edge's shift.", "The level (0/−1) isn't settled: at a charge of 0, the search for a trapped hole found only one that has at most a quarter of its orbital on any one atom, and whose depth this method can't give. Such a carrier can still be a small polaron that one atom shares with its neighbours. By r²SCAN or r²SCAN+rVV10, with the self-interaction taken out, most that we examined had over two thirds of their orbital on seven atoms.", "At a charge of −1, it has 6 O at 1.87 to 2.08 Å, where Zr had 6 O at 2.03 to 2.20 Å. At a charge of +1, it has 6 O at 1.86 to 2.33 Å, where Zr had 6 O at 2.03 to 2.20 Å.", "These energies put the crystal 74 meV per atom above its competing phases of other formulas, so it is taken as level with them, which narrows the chemical potentials' range or fixes them.", "These further numbers aren't settled. A state at a charge of 0 isn't counted, since a carrier might trap itself more deeply. If it is counted, then by r²SCAN's own states, at +1, 0 and −1, the metastable (0/−1) lies 0.12 eV above the valence-band top. A carrier in a wide orbital is counted from its band edge there, and moves with it from r²SCAN to HSE06. The energy of a hole in a wide orbital depends on the cell. At its one k-point, the perfect crystal's highest filled level lies 0.01 eV below the valence-band top. At a charge of 0 the search for a trapped hole found one that is bound by 0.71 eV, but only 20% of it lies on its leading atom. The distortion that traps the hole costs 0.75 eV, so that its light would peak at 2.80 eV.", "At a charge of +1, but for the move of the valence-band top to HSE06's, holes are bound hardly more deeply than in the perfect crystal, if at all, and may lie on the host. So that charge isn't counted. Whether a charge more positive than 0 is stable isn't known, since that turns on an energy that this method can't give.", "These numbers aren't settled, and are only for information. The charges that came out stable are +1 and −1. With the Fermi level at the valence-band top, the formation energy came out at 0.08 eV at a charge of +1 and 2.04 eV or less at 0. A bound isn't a run's energy, but that of the next charge with a weakly bound carrier added. Counted from the valence-band top, the runs put the level (+1/−1) at 0.99 eV.", "O₂ is taken as no richer than at 1000 K and 1 bar, and all else is at 0 K. With the Fermi level less than 2.20 eV below the conduction-band bottom its energy is below zero, so it would form until it had pushed the Fermi level back. No growth is in equilibrium with so unstable a crystal. Its own atoms' chemical potentials are on average 0.07 eV higher than those that are used, and one element's may be many times that, which would shift the formation energies, but not the levels.", "The remaining notes are on the crystal's structure and ground state.", "Without spin–orbit coupling, a wide gap in r²SCAN of an oxide of Bi is typically within about 10% of the measured edge of absorption."]}, "run_times": {"this_property": ["Our DFT code, r²SCAN single point (10 atoms, 4×4×4 k-mesh): 6 s on 4 vCPUs (AMD EPYC).", "Our DFT code, HSE06 single point with band energies (10 atoms, 50 k-points, bands at 2 k-points): 28 s on 16 vCPUs (Intel Xeon).", "Our DFT code, r²SCAN single point with band energies (10 atoms, 5×5×5 k-mesh, bands at 4 k-points): 9 s on 4 vCPUs (AMD EPYC).", "Our DFT code, r²SCAN DFPT Γ-point phonons, permittivity and Born charges with their ground state (10 atoms, 4×4×4 k-mesh, further k-points of its own for the field's response): 21 s on 16 vCPUs (AMD EPYC).", "pydefect, finite-size charge corrections, 17 runs: 2 to 3 s each on 4 vCPUs (AMD EPYC), summing to 40 s.", "Its runs, timed or not, include those on the perfect crystal, and any on an element, but not those behind its hull of competing phases."]}}